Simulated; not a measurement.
{"formula": "Sr3CoTi2O9", "space_group": "P-3m1", "property": "lattice thermal conductivity", "of": {"temperature_K": 600}, "method": {"name": "the phonons' Boltzmann equation with three-phonon, four-phonon and isotope scattering but none by spins, and wave-like tunnelling between branches, on forces from r²SCAN+U", "program": "The DFT code, phono3py 4.13 and FourPhonon 1.3, with our own scripts for the force constants", "known_error": "Our test against measurement left out runs that failed such a check."}, "notes": ["The crystal is taken as perfectly ordered, and any mixing of its elements on one kind of site, as in a solid solution, would usually lower the conductivity, and greatly if their masses differ widely.", "An element's sites are numbered in the order in which the structure lists them.", "Wavevectors q are in the reciprocal axes of the conventional cell.", "The remaining notes are on the crystal's structure and ground state.", "In our tests on oxides, the gap in r²SCAN with a U missed measured ones by 0.5 eV on average, and was about as often too wide as too narrow.", "r²SCAN+U can choose the wrong magnetic order, or give one to a crystal that really has none."], "caution": "Some of these results are doubtful; see the notes after them.", "structure": {"cell": {"a": 5.451, "c": 6.68}, "sites": [["Sr", "1a", 0, 0, 0], ["Sr", "2d", "1/3", "2/3", 0.3374], ["Co", "1b", 0, 0, 0.5], ["Ti", "2d", "1/3", "2/3", 0.829], ["O", "3e", 0.5, 0, 0], ["O", "6i", 0.1631, 0.8369, 0.6624]], "relaxed_in": "r²SCAN+U (U = 2.3 eV on Co and 1.4 eV on Ti)", "starting_structure": "a calculated one from the Alexandria database"}, "values": {"conductivity_W_per_m_K": null}, "ground_state": {"method": "r²SCAN+U", "program": "dft", "energy_above_hull_meV_per_atom": 24, "magnetic_order": "antiferromagnetic"}, "notes_on_the_results": {"notes": ["Those differ slightly, which adds to the error of any difference between the runs, and can by itself fail a check.", "The conductivity isn't settled, since the fitted force constants miss the cubic forces by 34.9%, where the limit is 25%. That is a failure of the fit, which in a magnet or a metal can come of the electrons changing their state as the atoms move.", "Its phonons' widths are on average 8.7% of their frequencies, where we trust this perturbation theory only up to 8%. The solution itself came to 3.20 W/(m K), as a mean over directions. That and the figures below may be far off, and count as no values. In our tests, crystals that were too anharmonic mostly came out at 0.4 to 0.9 times their measured conductivities, but CuI at 4 times. The force constants were fitted to the forces in 44 randomly displaced supercells, with Born charges found by perturbation theory with PBEsol+U, on the crystal as relaxed in that, with a U of 3.32 eV on Co.", "By direction, the solution came to 3.21 W/(m K) in the plane of a and b, and 3.18 along c.", "The forces are those of the antiferromagnetic state that was calculated, at 0 K. Its spins or orbitals then have less symmetry than the crystal, so the fit averages the force constants over their domains, and misses the harmonic forces by 4.6%. Heat that the spins carry is left out, and so is their scattering of phonons. That scattering would lower the lattice's part, above all where the spins are disordered. In our test at 300 K, MnF₂, MnO and MnTe, and NiO and Fe₂O₃ with a U, came out at 0.7 to 1.4 times their measured conductivities, but Cr₂O₃ at 3.4 times.", "The heat capacity is 3.39 MJ/(m³ K). In displacements as large as classical thermal motion's, the cubic forces are 20% of the harmonic ones. The strongest bonds set that figure, which says little of a loosely held atom. Over all the modes, most of which carry little heat, the phonons' widths are on average 8.7% of their frequencies. Four-phonon collisions make 20% of the scattering of those that carry the heat.", "Half of the heat is carried by phonons below 130 cm⁻¹, and nine tenths below 363, in a spectrum that reaches 828. Half is carried by free paths of over 1.7 nm, in modes that hold 3.3% of the heat capacity. Half is carried by phonons that are faster than 3.6 km/s, and half by those that live longer than 0.48 ps. These medians follow whichever modes still carry the heat, so more scattering can raise them.", "By frequency, in steps of 50 cm⁻¹ from zero, the shares of the heat are 14, 28, 13, 16, 9, 5, 4, 7 and 3%, with 2% above 450. By branch, counted from the lowest at each wavevector, the first 6 carry 12, 16, 16, 1, 2 and 1%, and the other 39 together 52%.", "These are the 8 modes with the largest shares of the heat on this mesh of 567 wavevectors, each with its number of equivalent wavevectors, its frequency, speed and lifetime, and their joint share: branch 3 at q = (1/9, 0, 0), ×6, 61 cm⁻¹, 7.4 km/s, 4.1 ps, 5.6%; branch 2 at q = (1/9, 0, 0), ×6, 35 cm⁻¹, 4.3 km/s, 6.3 ps, 3.0%; branch 3 at q = (0, 0, 1/7), ×2, 57 cm⁻¹, 7.6 km/s, 5.4 ps, 2.6%; branch 3 at q = (1/9, 0, 1/7), ×6, 81 cm⁻¹, 6.8 km/s, 2.3 ps, 2.2%; branch 2 at q = (0, 1/9, 1/7), ×6, 49 cm⁻¹, 4.2 km/s, 5.8 ps, 2.2%; branch 1 at q = (1/9, 0, 0), ×6, 33 cm⁻¹, 4.2 km/s, 4.8 ps, 2.1%; branch 1 at q = (0, 1/9, 1/7), ×6, 48 cm⁻¹, 4.2 km/s, 5.5 ps, 2.0%; branch 2 at q = (1/9, 0, 1/7), ×6, 48 cm⁻¹, 4.3 km/s, 5.0 ps, 1.9%. The modes nearest Γ also stand for the longer waves that the mesh misses, so their shares, and those of the lowest frequencies, depend on the mesh. The four-phonon rates are sampled at random, so the lifetime and share of a mode that is scattered mostly that way can be far off.", "It would be 17% higher without four-phonon scattering, the same with one isotope of each element, and 1% lower by relaxation times, which treat every collision as resisting the flow. Tunnelling between modes gives 42% of it, or 1.3 W/(m K), which is left out of the shares of the heat above. Our own correction for the longest sound waves, which phono3py's mesh samples poorly, gives 6% of the conductivity. In grains of 100 nm, whose walls scatter every phonon, it is 3.05 W/(m K), or 95% as much. That includes 1.3 W/(m K) of tunnelling, which was calculated again with the walls' scattering added to the modes' widths. Of the heat in those grains, tunnelling aside, half is carried below 148 cm⁻¹ and nine tenths below 369, and the lowest three branches carry 40%. Tunnelling isn't calculated again for the mean values without four-phonon scattering and with one isotope of each element, but is held at 1.3 W/(m K).", "By the fitted force constants, the lowest optical mode at Γ is 119 cm⁻¹, moving the atoms mostly along c, with 89% of its kinetic energy on Sr (63% on Sr1 and 26% on Sr2); and the lowest mode of the waves that double the cell, at A, is 59 cm⁻¹, with 99% of its kinetic energy on O (60% on O2 and 39% on O1). A mode can be low because its atoms are heavy, so these shares needn't show which atom is held most loosely.", "At 600 K its phonons are strongly damped. Heat then also shifts their frequencies, which is left out, and can change the value by a third or more.", "A separate calculation of its harmonic spectrum, by frozen waves, found no imaginary mode at its own wavevectors."]}, "run_times": {"this_property": ["Drawing of randomly displaced supercells: 3 s on 4 vCPUs (AMD EPYC).", "r²SCAN+U single point, 43 runs (spin-polarised): from 82 s (90 atoms, 6 k-points) to 19 min (150 atoms, 9 k-points) on 16 vCPUs (AMD EPYC), summing to 4.2 h.", "r²SCAN+U single point, with its SCF unconverged, 5 runs (spin-polarised): from 13 min (120 atoms, 4 k-points) to 2.0 h (150 atoms, 2×2×2 k-mesh) on 16 vCPUs (AMD EPYC), summing to 3.8 h.", "r²SCAN+U single point, 5 runs (spin-polarised): from 48 min (120 atoms, 4 k-points) to 2.5 h (150 atoms, 2×2×2 k-mesh) on 32 vCPUs, summing to 7.5 h.", "PBEsol+U single point, 3 runs (30 atoms, spin-polarised): from 19 s (36 k-points) to 41 s (144 k-points) on 16 vCPUs (AMD EPYC), summing to 79 s.", "PBEsol+U search for the lowest filling of the orbitals (30 atoms, 8 k-points, spin-polarised, light settings): 2.2 min on 4 vCPUs (AMD EPYC).", "PBEsol+U relaxation, 2 runs (30 atoms, spin-polarised): 41 s (120 k-points, 2 steps) and 71 s (64 k-points, 7 steps) on 16 vCPUs (AMD EPYC).", "PBEsol+U single point with band energies, 2 runs (30 atoms, 120 k-points, spin-polarised): 59 s (bands at 67 k-points) and 94 s (bands at 239 k-points) on 16 vCPUs (AMD EPYC).", "PBEsol+U DFPT permittivity and Born charges with their ground state (30 atoms, 120 k-points, further k-points of its own for the field's response, spin-polarised): 10 min on 16 vCPUs (AMD EPYC).", "phono3py and FourPhonon, phonon Boltzmann transport with three-phonon scattering and randomly sampled four-phonon processes, after a fit of force constants to given forces (15 atoms, 567 three-phonon q-points): 5.7 min on 16 vCPUs (AMD EPYC).", "Together these used 372 vCPU-hours."]}}